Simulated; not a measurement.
{"formula": "Na3Sr(BO3)2", "space_group": "P-3m1", "property": "optical response and colour of a metal", "method": {"name": "r²SCAN", "program": "dft", "known_error": "In our tests on 21 metals, its reflectance near 633 nm missed the measured one by 4 percentage points in the median, but by 19 to 28 in copper, TiN and AuAl₂, and in an earlier test by 38 in VN."}, "notes": ["The spectrum is that of independent particles, without local fields or spin–orbit coupling. The free electrons' damping isn't calculated, but taken as 0.1 eV. The transitions between bands are smeared by 0.1 eV, and their lifetimes, which would smooth peaks and dips, are left out.", "A reflectance is a flat surface's at normal incidence, and the colour is that of its mirror reflection in daylight. They and ε are means over polarisations. The film is free-standing and has that mean ε, and the sunlight is AM1.5G. The sphere is far smaller than the wavelength, and a value for a range is a mean over photon energy. The dip is the lowest clear local minimum from 390 to 750 nm, and its place is only rough.", "These are the figures of the magnetic order that is given, and can change much with that order. The plasma energy and colour can be far off if the moments are false.", "The lowest plasmon is taken as the first energy at which ε₁ rises through zero with an ε₂ under 2, or under 5 if that zero is sharp. The strongest peak of energy loss can lie far higher.", "The remaining notes are on the crystal's structure and ground state.", "r²SCAN can give a metal moments that are too large, or that the real one lacks, and can choose the wrong order."], "caution": "The crystal's structure or ground state is in some doubt; see the notes after the results.", "structure": {"cell": {"a": 5.394, "c": 6.571}, "sites": [["Na", "1a", 0, 0, 0], ["Na", "2d", "1/3", "2/3", 0.1756], ["Sr", "1b", 0, 0, 0.5], ["B", "2d", "1/3", "2/3", 0.7606], ["O", "6i", 0.1873, 0.8127, 0.7655]], "relaxed_in": "r²SCAN", "starting_structure": "a guess, made by putting other elements into a known structure and scaling its cell"}, "values": {"unscreened_plasma_energy_of_free_electrons_eV": 1.23, "least_unscreened_plasma_energy_over_polarisations_eV": 0.24, "polarisation_of_plasmon_and_onset": "across c", "lowest_plasmon_eV": 0.75, "interband_onset_eV": 1.05, "width_of_clear_window_above_plasmon_eV": 0.3, "reflectance_percent": {"450 nm": 4, "550 nm": 2, "633 nm": 6, "650 nm": 8}, "permittivity_at_633_nm": {"ε1": 1.1, "ε2": 0.5}, "dip_in_reflectance": {"wavelength_nm": 580, "reflectance_percent": 2}, "interband_ε2": {"0.5 eV": 0.0, "0.75 eV": 0.0, "1 eV": 0.27, "1.25 eV": 2.7, "1.5 eV": 1.5, "2 eV": 0.34, "3 eV": 0.0, "5 eV": 0.31}, "colour_CIELAB": {"L*": 18, "a*": 13, "b*": -7, "C*": 15}, "sunlight_absorbed_by_an_opaque_piece_percent": 90, "daylight_through_a_10_nm_film_percent": 99, "width_of_hyperbolic_range_eV": 0.4, "absorption_of_a_small_sphere_in_water_um2_per_um3": {"400 to 700 nm": 1.8, "700 to 1350 nm": 7.5}, "mean_interband_ε2_from_800_to_2500_nm": 0.98}, "ground_state": {"method": "r²SCAN", "program": "dft", "energy_above_hull_meV_per_atom": 112, "magnetic_order": "ferromagnetic", "kind_of_order_is_decided_in_this_method": false}, "notes_on_the_results": {"notes": ["The free electrons' plasma energy is 1.23 eV (1.5 across c and 0.2 along c). The plasmon is given for light polarised across c, where the crystal conducts best. With the transitions between bands, the lowest plasmon lies at 0.75 eV, where that polarisation's ε₁ rises through zero and ε₂, with the free electrons' part, is 0.52. By axis, the lowest plasmons are: 0.75 eV across c and 0.20 eV along c.", "Up to 8 eV, the mean ε₂ of the transitions between bands has local peaks of 2.6 at 1.3 eV and 0.94 at 4.6 eV. For light polarised across c, the ε₂ of the transitions between bands first reaches 1 at 1.05 eV. It stays under 1 from the plasmon up to 1.05 eV, which is a clear window of 0.30 eV.", "At 633 nm, depending on the polarisation, it reflects 7% across c and 4% along c, a contrast of 3 points.", "Between 0.5 and 5 eV, a small sphere of it in water absorbs with its most prominent peak at 0.56 eV, where its cross-section for each volume is 32 μm² per μm³ and ε is −3.4 + 1.2i for the polarisation that absorbs most. The sphere's plasmon needs ε₁ near −3.5 and a small ε₂.", "From 0.3 eV, the lowest energy that is looked at, to 0.70 eV the crystal is hyperbolic: ε₁ is negative for one polarisation and positive for another, and in both larger in size than ε₂. The loss matters least at 0.45 eV, where ε is −7.2 + 2.3i across c and 2.0 + 0.06i along c. Its upper end is set by the negative ε₁, and just beyond it ε is −0.54 + 0.61i across c.", "The remaining notes are on the crystal's structure and ground state.", "The crystal's relaxation moved far from the starting structure.", "The magnetic order is undecided, since a rougher run with opposed spins, which are slight within the atomic spheres, ended near or below parallel spins and wasn't followed up.", "The ground state's Fermi level lies about 0.5 eV below a gap of about 2.8 eV, with 1 hole between them for every 12 atoms. The crystal's carriers and moments are those of holes in its anions' p bands. A functional without exact exchange spreads such holes too far, and so can a hybrid on the same symmetric structure. A real crystal would probably trap them, on single anions or in bonds between two, and not be a magnetic metal."]}, "run_times": {"this_property": ["r²SCAN single point with independent-particle optics (12 atoms, 486 k-points, 97 bands, k·p interpolation between the k-points, spin-polarised): 50 s on 16 vCPUs (Intel Xeon)."]}}